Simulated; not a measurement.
{"formula": "Cs3RbCd2Sn2", "space_group": "Pm", "property": "band gap", "method": {"name": "HSE06, without phonons or spin–orbit coupling, but for the values that name the coupling", "program": "dft", "known_error": "In our tests on 27 semiconductors to which it gave under 1 eV, HSE06 missed the measured gap by 0.2 eV on average."}, "notes": ["The change that spin–orbit coupling makes to the gap is from HSE06 made self-consistent with it."], "values": {"band_gap_eV": 0.65, "gap_type": "direct", "valence_top_at": "Γ", "conduction_bottom_at": "Γ", "least_direct_gap_eV": 0.65, "band_gap_with_spin_orbit_eV": 0.66, "least_direct_gap_with_spin_orbit_eV": 0.66}, "structure": {"cell": {"a": 7.262, "b": 6.952, "c": 7.577, "beta": 107.23}, "sites": [["Cs", "1a", 0, 0, 0], ["Cs", "1a", 0.345, 0, 0.6722], ["Cs", "1b", 0.0641, 0.5, 0.3619], ["Rb", "1b", 0.7245, 0.5, 0.6925], ["Cd", "2c", 0.5315, 0.249, 0.1864], ["Sn", "1a", 0.7741, 0, 0.4346], ["Sn", "1b", 0.3028, 0.5, 0.9288]], "relaxed_in": "r²SCAN", "starting_structure": "a calculated one from the Open Quantum Materials Database"}, "ground_state": {"method": "r²SCAN", "program": "dft", "energy_above_hull_meV_per_atom": 2, "band_gap_eV": 0.49, "band_gap_with_spin_orbit_eV": 0.49, "magnetic_order": "none"}, "run_times": {"this_property": ["HSE06 single point with band energies (8 atoms, 40 k-points, bands at 4 k-points): 39 s on 16 vCPUs (Intel Xeon).", "HSE06 single point (8 atoms, 12 k-points): 10 s on 16 vCPUs (Intel Xeon).", "HSE06+SOC single point (8 atoms, 12 k-points): 77 s on 16 vCPUs (Intel Xeon).", "Together these used 34 vCPU-minutes."]}}